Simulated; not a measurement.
{"subject": "Segregation of H as an interstitial to the coincidence interface of NiAl(110) with bcc Ta(110)", "series": ["Guests as interstitials at the coincidence interface of NiAl(110) with bcc Ta(110), in which the guest changes", "H as an interstitial at the interfaces of NiAl (CsCl type), in which the other material or the faces that meet changes"], "method": "Plane-wave PAW r²SCAN, at a cutoff of 510 eV, with no spin–orbit coupling, zero-point energy or entropy. The periodic cell has 132 sites and one guest for every 0.70 nm² of the interface, 8.6 Å from its images. Its size is fixed, and its second interface, whose atoms are held, is 16.5 Å away across the NiAl. The learned potential PET-MAD proposed forms at the interface from 66 starts. r²SCAN relaxed 6 of those forms, mostly the likeliest to be lowest. The perfect crystal, in a cell of 128 sites, was searched likewise. Throughout, the perfect crystal included, the guest is an added atom. It may prefer another sort of site, which isn't compared here. The interface has more symmetry than the whole cell, so some of the forms that were relaxed may be near copies. Only the lowest of any that match is listed. A guest beside a vacancy wasn't tried, and a large one may lie lower there. Nor was it tried on the sites of the Ta or inside that, where it may lie lower. Relaxations ran to 0.015 eV/Å, looser than the program's default, on 6 k-points with a Gaussian smearing of 0.25 eV. Each energy is a single point on 34 k-points, at a smearing of 0.15 eV, with a search for lower electronic states, extrapolated to no smearing. In those the program solves a few k-points and interpolates to the rest, which isn't its default, and the search's trials take a coarser mesh. The other cells' meshes are about as dense. The other methods are such single points on r²SCAN's lowest structures, scaled to their own volume of NiAl: PBEsol (480 eV, lengths × 0.9993) and RPBE (480 eV, lengths × 1.0186). Neighbours are an element's atoms up to 1.25 times as far as its nearest. A segregation energy is a form's energy less that of the guest's lowest form in the perfect crystal, so a negative one means that the interface binds it. Whether the guest would dissolve or precipitate isn't tested.", "known_errors": "In our tests on 6 cases at interfaces, twice the area moved the lowest segregation energy by 0.04 eV on average (8% of the mean size, and at most 0.11 eV), and the change in the work of separation by 0.07 eV on average (8% of the mean size, and at most 0.18 eV). Harder searches on other potentials found a form over 0.05 eV lower, in the bulk or at the interface, in none of 20 random cases, and on the faces in 4 of 20. None of those tests had a compound wire or SiO2. An added guest in a conducting compound has many forms. ", "lab_check": "Too few measurements could be compared to pass or fail our segregation energies at interfaces. Against the only one, a loosely measured enthalpy at Al's interface with Al₂O₃, r²SCAN bound the guest too weakly, by 57% of the measured size.", "clean_interface": {"method": "r²SCAN", "surface_cells_of_wire_and_partner": [2, 3], "angle_between_their_shortest_lattice_vectors_deg": 0.0, "wire_strain_percent": 0, "partner_principal_strains_percent": [0.1, 0.1], "wire_thickness_A": 16.5, "partner_thickness_A": 9.3, "wire_atoms_in_a_full_layer": 12, "wire_atoms_added_at_the_interface": 12, "wires_outer_layers": [{"atoms": 12, "spacing_from_the_partners_first_layer_A": 2.31}], "pairs_across_the_interface": {"Al-Ta": {"shortest_A": 2.77, "within_3.49_A": {"pairs_per_nm2": 25.9, "mean_A": 2.9}}, "Ni-Ta": {"shortest_A": 2.67, "within_3.53_A": {"pairs_per_nm2": 25.9, "mean_A": 2.96}}}, "work_of_separation_J_m2": 3.84, "parted_face": "The faces keep the interface's own arrangement or number of atoms, so they aren't both perfect.", "work_of_adhesion_against_a_perfect_face_J_m2": 3.85, "work_of_parting_one_layer_within_the_wire_J_m2": 3.53, "found_by": "learned potentials' searches over translations and the number of the wire's formula units, with the lowest forms relaxed in r²SCAN. The orientation and termination were chosen, and the interface was kept sharp."}, "doubts": ["Some of these results are doubtful; see the notes after them."], "in_the_perfect_crystal": [{"form": "interstitial", "r²SCAN": {"nearest_site_of_the_clean_cell_A": 1.43, "guest_to_neighbours_A": {"Ni": [1.57, 1.57], "Al": [2.06, 2.06, 2.06, 2.06]}, "guest_Voronoi_volume_A3": 6.7, "largest_move_of_the_host_A": 0.14, "guest_Bader_charge_e": -0.65}}], "at_the_interface": [{"form": "interstitial, 1.6 Å from the plane, towards the Ta", "r²SCAN": {"nearest_site_of_the_clean_cell_A": 1.92, "guest_to_neighbours_A": {"Ta": [1.99, 2.0, 2.0, 2.17, 2.19]}, "guest_Voronoi_volume_A3": 10.4, "largest_move_of_the_host_A": 0.07, "guest_Bader_charge_e": -0.64, "segregation_energy_eV": -1.1}}, {"form": "interstitial, 1.8 Å from the plane, towards the Ta", "r²SCAN": {"nearest_site_of_the_clean_cell_A": 1.83, "guest_to_neighbours_A": {"Ta": [1.91, 1.91, 1.92, 1.93]}, "guest_Voronoi_volume_A3": 9.9, "largest_move_of_the_host_A": 0.08, "guest_Bader_charge_e": -0.74, "segregation_energy_eV": -1.03}}, {"form": "interstitial, 0.6 Å from the plane, towards the Ta", "r²SCAN": {"nearest_site_of_the_clean_cell_A": 1.75, "guest_to_neighbours_A": {"Ta": [1.84, 1.89, 1.91], "Al": [1.89]}, "guest_Voronoi_volume_A3": 9.8, "largest_move_of_the_host_A": 0.14, "guest_Bader_charge_e": -0.85, "segregation_energy_eV": -0.79}}], "lowest_form": {"segregation_energy_eV": {"r²SCAN": -1.1, "PBEsol": -1.0, "RPBE": -0.99}, "agreement": "The methods agree on the sign. In r²SCAN, PBEsol and RPBE the interface binds the guest. They span 0.11 eV, or 10% of the largest."}, "cohesion": {"method": "The cell is parted between its two materials by 13 Å of vacuum, with a dipole correction, and relaxed. The change in the work of separation is the guest's energy on the faces less that in its lowest form at the interface (Rice and Wang's measure), so a positive one strengthens it and a negative one embrittles it. This is ideal brittle parting, with no plasticity, and it matters only as far as the guest gathers there. r²SCAN relaxed 5 of the potential's forms on the faces. The two materials stay joined at the cell's second interface.", "lab_check": "This sort missed its lab check, of the sign of a guest's effect on adhesion. With the guest in the lowest form that counted on either face, r²SCAN (in some cases r²SCAN+rVV10) had the right sign in 12 of 13 cases where it lowers a measured adhesion, and in 6 of 11 where it raises one (3 of 11 before we found values on oxides' faces unsound, and stopped counting them). With the guest kept on the wire's face those were 9 of 13 and 9 of 11. Most of the measurements are loose, and a bare face can be far more reactive than a real one.", "doubts": ["Some of these results are doubtful; see the notes after them."], "with_the_guest_on_the_face_of_the_wire": {"form": "added, 0.8 Å beyond the outermost plane of the face of NiAl", "r²SCAN": {"guest_to_neighbours_A": {"Ni": [1.68, 1.68], "Al": [2.0, 2.5]}, "largest_move_of_the_host_A": 0.09, "guest_Bader_charge_e": -0.45, "change_in_work_function_eV": -0.08, "segregation_energy_eV": -1.19}, "change_in_work_of_separation_eV_per_guest": {"r²SCAN": -0.09, "PBEsol": -0.1, "RPBE": -0.07}, "at_this_coverage": {"r²SCAN": {"J_m2": -0.02, "percent_of_the_clean_work": -0.5}}, "agreement": "The methods agree on the sign. In r²SCAN, PBEsol and RPBE it lowers the work of this parting, which isn't the easiest. They span 0.03 eV, or 30% of the largest."}, "with_the_guest_on_the_face_of_the_other_material": {"form": "added, 1.1 Å beyond the outermost plane of the face of Ta", "r²SCAN": {"guest_to_neighbours_A": {"Ta": [2.01, 2.04, 2.05]}, "largest_move_of_the_host_A": 0.06, "guest_Bader_charge_e": -0.62, "change_in_work_function_eV": -0.04, "segregation_energy_eV": -1.86}, "change_in_work_of_separation_eV_per_guest": {"r²SCAN": -0.77, "PBEsol": -0.67, "RPBE": -0.74}, "at_this_coverage": {"r²SCAN": {"J_m2": -0.18, "percent_of_the_clean_work": -4.6}}, "agreement": "The methods agree on the sign. In r²SCAN, PBEsol and RPBE it lowers the work of separation of the interface. They span 0.10 eV, or 13% of the largest."}, "notes_on_the_results": {"doubts": ["The clean NiAl parts more easily within itself, so this isn't where the joint would break, and its own atoms may also gain by staying on the other face."]}}, "structure": {"about": "The lowest form at the interface, relaxed in r²SCAN, in Å, from the guest outwards. The interface is normal to z.", "cell": [[8.591, 0.0, 0.0], [2.864, 8.099, 0.0], [1.908, 0.719, 25.813]], "atoms": "H 0.00 0.00 0.00; Ta 0.01 0.00 1.99; Ta -1.33 -1.44 -0.40; Ta 1.31 1.46 -0.40; Ta 1.61 -1.40 -0.39; Ta -1.62 1.42 -0.39; Ni 1.45 0.01 -2.70; Ni -1.48 -0.01 -2.69; Al -0.05 2.04 -2.74; Al 0.03 -2.05 -2.73; Ta -2.86 0.00 1.93; Ta 2.88 0.00 1.93; Ta 0.90 -2.70 1.97; Ta -0.93 2.71 1.96; Ta 1.94 2.72 1.96; Ta -1.97 -2.71 1.97; Ta -0.01 -4.03 -0.46; Ta 4.14 1.43 -0.39; Ta -4.16 -1.41 -0.39; Al 2.82 2.06 -2.75; Al -2.85 -2.07 -2.74; Al 2.90 -2.07 -2.74; Al -2.92 2.06 -2.74; Ta 0.99 1.37 4.25; Ta -0.99 -1.35 4.30; Al -0.01 -0.01 -4.73; Ta -1.87 1.36 4.24; Ta 1.88 -1.34 4.29; Ta -2.88 -4.05 -0.46; Ni 1.42 -4.05 -2.71; Ni -4.31 0.00 -2.68; Ni -1.44 -4.05 -2.70; Ni 1.41 1.99 -4.75; Ni 1.43 -2.01 -4.75; Ni -1.46 1.99 -4.75; Ni -1.44 -2.01 -4.75; Al 2.86 -0.01 -4.74; Al -2.88 -0.01 -4.74; Ta 4.80 2.72 1.96; Ta -0.04 4.04 4.25; Ta -4.83 -2.71 1.97; Ta 3.85 1.36 4.24; Ta -3.85 -1.35 4.28; Al -0.01 -4.05 -4.75; Ta 2.82 4.03 4.25; Ni -4.30 -4.07 -2.71; Ta 0.31 0.07 6.58; Ni 4.27 2.00 -4.76; Ni -4.30 -2.01 -4.76; Al -2.87 -4.06 -4.75; Ni 1.42 -0.01 -6.77; Ni -1.44 -0.01 -6.77; Ta -5.74 -4.04 -0.46; Ta -2.56 0.07 6.58; Al -0.02 2.01 -6.77; Al -0.01 -2.04 -6.77; Ta 0.61 -2.77 6.58; Ta -0.97 2.70 6.65; Ta 3.17 0.07 6.58; Ta 1.90 2.70 6.65; Ta -2.25 -2.77 6.58; Al 2.85 2.01 -6.78; Al 2.85 -2.04 -6.78; Al -2.88 2.01 -6.78; Al -2.87 -2.04 -6.78; Ta 3.47 -2.77 6.58; Ni -4.31 -0.01 -6.77; Ni 1.42 -4.06 -6.78; Ni -1.44 -4.06 -6.77; Ta 5.68 4.03 4.25; Al -5.74 -4.06 -4.75; Ta 4.76 2.70 6.65; Al -0.01 -0.02 -8.79; Ni 0.47 -1.34 8.88; Ni -4.31 -4.06 -6.78; Al -1.01 0.72 8.93; Ni 1.42 2.01 -8.80; Ni -1.44 2.01 -8.80; Ni 1.42 -2.04 -8.80; Ni -1.44 -2.04 -8.81; Al 1.86 0.72 8.93; Al 2.85 -0.02 -8.79; Al -2.88 -0.02 -8.79; Ni -2.40 -1.34 8.88; Ni 0.46 2.71 8.90; Ni 3.33 -1.34 8.88; Al -0.93 -3.40 8.93; Ni -2.40 2.71 8.90; Al -0.01 -4.07 -8.80; Al 1.93 -3.40 8.93; Ni 3.33 2.71 8.90; Ni 4.28 2.00 -8.80; Ni -4.31 -2.04 -8.81; Al -2.88 -4.07 -8.80; Al 4.72 0.72 8.93; Al -3.79 -3.40 8.93; Ni 1.42 -0.03 -10.81; Ni -1.44 -0.03 -10.81; Ni 0.45 0.66 10.95; Al -0.01 2.00 -10.82; Al -0.01 -2.05 -10.83; Al -0.97 -1.34 10.93; Al 1.90 -1.34 10.93; Ni -2.41 0.66 10.95; Al -5.74 -4.07 -8.80; Al -0.97 2.71 10.95; Al 2.85 2.00 -10.82; Al -2.88 2.00 -10.82; Al 2.85 -2.05 -10.83; Al -2.88 -2.05 -10.83; Al 1.90 2.71 10.95; Ni 0.47 -3.34 10.94; Ni 3.32 0.66 10.95; Ni -4.31 -0.03 -10.81; Ni 1.42 -4.07 -10.82; Ni -1.44 -4.07 -10.82; Al -3.83 -1.34 10.93; Ni -2.39 -3.34 10.94; Ni 3.34 -3.34 10.94; Al 4.76 2.71 10.95; Ni -4.31 -4.07 -10.82; Al -0.02 -0.03 -12.84; Ni 1.42 2.00 -12.84; Ni -1.44 2.00 -12.84; Ni 1.42 -2.05 -12.85; Ni -1.44 -2.05 -12.85; Al 2.85 -0.03 -12.84; Al -2.88 -0.03 -12.84; Al -0.01 -4.08 -12.85; Ni -4.31 2.00 -12.84; Ni -4.31 -2.05 -12.85; Al -2.87 -4.08 -12.85; Al -5.74 -4.08 -12.85"}, "notes_on_the_results": {"doubts": ["In its lowest form at the interface the guest has slipped into or just under the first layer of the Ta, and deeper places there may be lower still."]}, "run_times": ["relaxations with the learned potential PET-MAD, which propose the guest's sites, 4 runs (128 to 132 atoms): 76 to 227 s each on 16 vCPUs (AMD EPYC, Intel Xeon).", "r²SCAN relaxation, 11 runs (128 to 133 atoms): 128 to 1,183 s each on 8 vCPUs (AMD EPYC, AMD EPYC 9755, Intel Xeon).", "r²SCAN single point, with a search for lower electronic states, in the DFT code, 2 runs (128 to 132 atoms): 36 to 73 s each on one H200.", "r²SCAN single point, with a search for lower electronic states, in the DFT code, 3 runs (129 to 133 atoms): 39 to 85 s each on one H100.", "PBEsol stresses of the perfect crystal, for its lattice, in the DFT code (2 atoms): 5 s on 16 vCPUs (AMD EPYC).", "PBEsol single point, with a search for lower electronic states, in the DFT code, 3 runs (128 to 132 atoms): 19 to 25 s each on one H200.", "RPBE stresses of the perfect crystal, for its lattice, in the DFT code (2 atoms): 7 s on 16 vCPUs (AMD EPYC).", "RPBE single point, with a search for lower electronic states, in the DFT code, 5 runs (128 to 133 atoms): 23 to 42 s each on one H100.", "r²SCAN single point, with a search for lower electronic states, in the DFT code, 7 runs (132 to 133 atoms): 738 to 1,560 s each on 16 vCPUs (AMD EPYC, AMD EPYC 9755, Intel Xeon).", "PBEsol single point, with a search for lower electronic states, in the DFT code (133 atoms): 900 s on 16 vCPUs (Intel Xeon).", "RPBE single point, with a search for lower electronic states, in the DFT code (133 atoms): 486 s on 16 vCPUs (AMD EPYC).", "RPBE single point, with a search for lower electronic states, in the DFT code (132 atoms): 33 s on one H200.", "r²SCAN relaxation, in which at least one calculation stopped for want of memory, 6 runs: 520 to 4,025 s each on 8 vCPUs (AMD EPYC, Intel Xeon).", "r²SCAN relaxation, 4 runs (133 atoms): 295 to 1,159 s each on 16 vCPUs (Intel Xeon).", "r²SCAN relaxation, 2 runs (132 to 133 atoms): 15 to 30 s each on one H100.", "PBEsol single point, with a search for lower electronic states, in the DFT code, 3 runs (132 to 133 atoms): 34 to 35 s each on one H100."]}